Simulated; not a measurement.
{"formula": "Ca2Au5Zn12", "space_group": "R-3m", "property": "optical response and colour of a metal", "method": {"name": "r²SCAN", "program": "dft", "known_error": "In our tests on 21 metals, its reflectance near 633 nm missed the measured one by 4 percentage points in the median, but by 19 to 28 in copper, TiN and AuAl₂, and in an earlier test by 38 in VN."}, "notes": ["The spectrum is that of independent particles, without local fields or spin–orbit coupling. The free electrons' damping isn't calculated, but taken as 0.1 eV. The transitions between bands are smeared by 0.1 eV, and their lifetimes, which would smooth peaks and dips, are left out.", "A reflectance is a flat surface's at normal incidence, and the colour is that of its mirror reflection in daylight. They and ε are means over polarisations. The film is free-standing and has that mean ε, and the sunlight is AM1.5G. The sphere is far smaller than the wavelength, and a value for a range is a mean over photon energy.", "r²SCAN puts the filled d bands of Au too high, so any transitions from them begin too low, in a true metal by some tenths of an eV.", "The lowest plasmon is taken as the first energy at which ε₁ rises through zero with an ε₂ under 2, or under 5 if that zero is sharp. The strongest peak of energy loss can lie far higher. Over 8 eV ε₁ often grazes zero, so the plasmon can be many eV wide, and another zero could have counted. Its energy hasn't been tested against measurement."], "values": {"unscreened_plasma_energy_of_free_electrons_eV": 4.55, "least_unscreened_plasma_energy_over_polarisations_eV": 4.37, "polarisation_of_plasmon_and_onset": "along c", "lowest_plasmon_eV": 11.19, "interband_onset_eV": null, "reflectance_percent": {"450 nm": 67, "550 nm": 71, "633 nm": 76, "650 nm": 77}, "permittivity_at_633_nm": {"ε1": -18, "ε2": 14}, "interband_ε2": {"0.5 eV": 141, "0.75 eV": 97, "1 eV": 57, "1.25 eV": 43, "1.5 eV": 27, "2 eV": 14, "3 eV": 8.0, "5 eV": 5.1}, "plasmonic_quality_−ε1/ε2_at_633_nm": 1.2, "colour_CIELAB": {"L*": 88, "a*": 1, "b*": 4, "C*": 4}, "sunlight_absorbed_by_an_opaque_piece_percent": 24, "daylight_through_a_10_nm_film_percent": 26, "width_of_hyperbolic_range_eV": 0.0, "absorption_of_a_small_sphere_in_water_um2_per_um3": {"400 to 700 nm": 17, "700 to 1350 nm": 2.4}, "mean_interband_ε2_from_800_to_2500_nm": 68}, "structure": {"cell": {"a": 9.251, "c": 13.128}, "sites": [["Ca", "6c", 0, 0, 0.338], ["Au", "6c", 0, 0, 0.1065], ["Au", "9d", 0.5, 0, 0.5], ["Zn", "18f", 0.3006, 0, 0], ["Zn", "18h", 0.1608, 0.8392, 0.4881]], "relaxed_in": "r²SCAN", "starting_structure": "a calculated one from the Alexandria database"}, "ground_state": {"method": "r²SCAN", "program": "dft", "energy_above_hull_meV_per_atom": 85, "magnetic_order": "none"}, "notes_on_the_results": {"notes": ["The free electrons' plasma energy is 4.55 eV (4.4 across c and 4.9 along c). The plasmon is given for light polarised along c, where the crystal conducts best. With the transitions between bands, the lowest plasmon lies at 11.19 eV, where that polarisation's ε₁ rises through zero and ε₂, with the free electrons' part, is 1.4.", "For light polarised along c, the ε₂ of the transitions between bands is already over 1 at 0.3 eV, the lowest energy that is looked at, so no onset is given. A clear window, in which it stays under 1 just above the plasmon, is looked for only where the plasmon lies under 5 eV.", "At 633 nm, depending on the polarisation, it reflects 75% across c and 78% along c, a contrast of 2 points by the unrounded values.", "The absorption of a small sphere of it in water has no strong, clear peak between 0.5 and 5 eV, but rises to 104 μm² per μm³ by 5 eV. The sphere's plasmon needs ε₁ near −3.5 and a small ε₂."]}, "run_times": {"this_property": ["r²SCAN single point with independent-particle optics (19 atoms, 200 k-points, 238 bands, k·p interpolation between the k-points): 6.2 min on 4 vCPUs (Intel Xeon)."]}}